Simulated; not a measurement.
{"formula": "CsSiBO4", "space_group": "Pna2_1", "property": "refractive index and optical absorption", "method": {"name": "r²SCAN by independent particles, moved to HSE06's gap, without excitons, local fields, phonons or spin–orbit coupling", "program": "dft", "known_error": "In our tests on 54 crystals with direct gaps over 1.2 eV, it missed the refractive index measured below the gap by 3% on average, while Abbe numbers were about a quarter too high, and absorption near the edge was often only half the measured."}, "notes": ["The onsets share the error of HSE06's gap. In our tests on 19 crystals other than halides to which it gave over 6 eV, HSE06 missed the measured gap, mostly an edge of absorption, by 0.65 eV on average, and was usually too narrow.", "The remaining notes are on the crystal's structure and ground state.", "The gap in r²SCAN is typically 20 to 30% too narrow, by our tests."], "caution": "The crystal's structure or ground state is in some doubt; see the notes after the results.", "values": {"refractive_index_at_long_wavelengths": 1.65, "electronic_permittivity": 2.71, "refractive_index_at_589_nm": 1.66, "birefringence_at_long_wavelengths": 0.001, "birefringence_at_589_nm": 0.002, "abbe_number": 80, "onset_of_direct_absorption_at_1_per_μm_eV": 7.85, "onset_above_band_gap_eV": 0.69, "onset_of_direct_absorption_at_10_per_μm_eV": 8.76, "direct_absorption_at_589_nm_per_μm": 0, "efficiency_of_an_ideal_solar_cell_0.5_μm_thick_by_direct_absorption_percent": 0.0}, "structure": {"cell": {"a": 8.909, "b": 8.475, "c": 4.983}, "sites": [["Cs", "4a", -0.0075, 0.1782, 0], ["B", "4a", 0.171, 0.5974, 0.0017], ["Si", "4a", 0.1695, 0.416, 0.502], ["O", "4a", -0.0079, 0.3817, 0.5098], ["O", "4a", 0.2793, 0.9873, 0.7134], ["O", "4a", 0.2805, 0.0385, 0.2374], ["O", "4a", 0.2412, 0.7527, 0.051]], "relaxed_in": "r²SCAN", "starting_structure": "a guess, made by putting other elements into a known structure and scaling its cell"}, "ground_state": {"method": "r²SCAN", "program": "dft", "energy_above_hull_meV_per_atom": 19, "magnetic_order": "none"}, "notes_on_the_results": {"notes": ["Every transition is moved up by 1.04 eV, which makes the least direct gap 7.18 eV, as in HSE06. That is also its band gap, to within 0.02 eV.", "The transition across r²SCAN's least direct gap, at Γ, is forbidden or nearly so: its Kane energy 2|p|²/m is under 0.01 eV. The first transition at that point whose mean Kane energy is 1 eV or more lies 1.35 eV higher.", "Direct absorption that is under 1 per μm, but can still matter in a thick piece, begins at the least direct gap of 7.18 eV.", "Some polarisation reaches 1 per μm at 7.80 eV, and at 8.07 eV all of them do, a spread of 0.26 eV. By axis, it is first reached at 8.07 eV along a, 7.80 eV along b and 7.84 eV along c.", "Up to 14 eV, the mean ε₂, smoothed by 0.1 eV, has peaks of 2.9 at 10.9 eV and 2.9 at 11.8 eV.", "The remaining notes are on the crystal's structure and ground state.", "The crystal's relaxation moved far from the starting structure."]}, "run_times": {"this_property": ["HSE06 single point with band energies (28 atoms, 16 k-points, bands at 1 k-point): 46 s on 16 vCPUs (Intel Xeon).", "r²SCAN single point with independent-particle optics (28 atoms, 54 k-points, 168 bands, k·p interpolation between the k-points): 3.1 min on 4 vCPUs (Intel Xeon).", "r²SCAN single point with independent-particle optics (28 atoms, 54 k-points, 1 k-point for the optics, 57 empty bands): 91 s on 4 vCPUs (Intel Xeon).", "Together these used 31 vCPU-minutes."]}}